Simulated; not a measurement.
{"formula": "Sc2TiRh5B2", "space_group": "P4/mbm", "property": "surface energy and work function", "of": {"face": "(3 1 1)", "terminations": ["2 Rh, with ScRhB at 0.59 Å beneath it as cut", "ScRhB, with Sc at 0.16 Å beneath it as cut"]}, "method": {"name": "r²SCAN on a slab", "program": "dft", "known_error": "In our r²SCAN tests, work functions were 0.2 eV too low on average and up to 0.7 (37 faces of 16 crystals), and five elements' mean surface energies within 21% of measurement; compounds' are untested."}, "notes": ["The surface stress is rough: in our test on one face of a metal, it went from 0.8 to 1.9 N/m with the mesh and the thickness.", "The slab's two sides differ, so its energy and stress are their means, and any pair of numbers is in the order of the terminations.", "The slab is bare and stoichiometric. A learned potential (PET-OMat) chose its cut and starting positions, from which r²SCAN relaxed it, with its middle held. A reconstruction may have been missed, and no other thickness was tried."], "values": {"mean_surface_energy_J_per_m2": 2.22, "work_function_eV": [4.27, 4.05], "mean_tensile_surface_stress_averaged_over_directions_N_per_m": 2.2, "outer_atoms_move_out_from_slab_middle_A": [{"Rh": -0.3}, {"Sc": -0.05, "Rh": -0.27, "B": -0.16}]}, "structure": {"cell": {"a": 9.279, "c": 3.109}, "sites": [["Sc", "4g", 0.1743, 0.6743, 0], ["Ti", "2a", 0, 0, 0], ["Rh", "2c", 0, 0.5, 0.5], ["Rh", "8j", 0.0712, 0.2175, 0.5], ["B", "4g", 0.3773, 0.8773, 0]], "relaxed_in": "r²SCAN", "starting_structure": "a calculated one from the Materials Cloud three-dimensional crystals database, as copied in the data set Massive Atomic Diversity", "slab": {"atoms": 100, "thickness_A": 10.7, "surface_cell": {"a": 9.79, "b": 13.16, "gamma": 103.0}}}, "ground_state": {"method": "r²SCAN", "program": "dft", "energy_above_hull_meV_per_atom": 0, "magnetic_order": "none"}, "notes_on_the_results": {"notes": ["The cut breaks 19.1 Sc–Rh (2.77 to 2.93 Å), 17.5 Rh–Rh (2.70 to 3.11 Å), 9.6 Rh–B (2.20 to 2.24 Å), 6.4 Ti–Rh (2.63 Å), 4.8 Sc–B (2.66 to 2.80 Å), 4.8 Sc–Ti (3.43 Å), 3.2 Sc–Sc (3.11 Å) and 1.6 Ti–Ti (3.11 Å) bonds per nm², for the two new faces together.", "Another cut of this face gives 2.21 J/m².", "Another cut of this face gives 2.22 J/m²."]}, "run_times": {"this_property": ["The learned potential PET-OMat, first guess at the structure, which DFT may not use (20 atoms): 13 s on 4 vCPUs (AMD EPYC).", "The learned potential PET-OMat, screening and relaxations of candidate slabs, 3 runs (at most 112 atoms): from 97 s (1 face) to 3.6 min (10 faces) on 16 vCPUs (AMD EPYC), summing to 7.4 min.", "r²SCAN relaxation in a fixed cell, 6 runs (cell with vacuum): from 55 s (40 atoms, 36 k-points, 6 steps) to 7.7 min (100 atoms, 12 k-points, 6 steps) on 16 vCPUs, summing to 18 min.", "r²SCAN single point, 9 runs: from 22 s (20 atoms, 900 k-points) to 6.0 min (100 atoms, 30 k-points, cell with vacuum) on 16 vCPUs (AMD EPYC), summing to 19 min.", "Together these used 12 vCPU-hours.", "These runs were for 6 cuts of its faces together."]}}